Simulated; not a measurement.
{"series": "Se atoms through sheets with a six-atom hole (one ring)", "what_changes": "the sheet", "about": "These values are gathered from the members' own records, and the series may have further members that aren't given here. A pair of members is compared in the methods that have both. The methods disagree on it if two put it in opposite orders, each by more than any stated margin, and it's otherwise too close to tell if one is within that margin. Signs are counted likewise. A percentage is null where the mean size is within the margin. Agreement between methods doesn't show that they're right.", "quantities": [{"quantity": "the barrier for one neutral atom to pass through, from where it lands on the upper face (0 where it falls into the opening; a low one can hide a deep trap, as it leaves out the energy to get away), in eV", "methods_and_checks": ["Plane-wave PAW DFT in VASP 6.6.1, on a neutral, free-standing sheet. r²SCAN+rVV10 (in TaS₂ and NbS₂, rev-vdW-DF2) relaxed the minima and paths, which the learned potential PET-MAD-S 1.6 proposed, and the other functionals are single points at its structures. Energies are static, with no zero-point terms. This kind missed its only measured barrier: r²SCAN+rVV10 gives 4.2 eV for H through flat graphene, four times the 1.0 eV that one lab infers for it (Sun et al., arXiv:1912.09220), perhaps of another process. H's binding to graphene is within 3% of a value inferred from its lifetime on graphite, and Si's bond in graphene's vacancy within 4% of its imaged length. Six of seven observed sites or moments are right. The exception is H on h-BN, which is seen on B in a thin film, and here rests unbonded. Nothing is checked for the chalcogenides, or for a barrier at a defect. The search can miss a lower path or minimum. Two random cases that were searched again, harder and from another seed, gave the same within 1 meV, which is too few to say how often. The cell's size is still untested for atoms. The other functionals are at the main one's lattice constant, so part of their spread is strain. In graphene and h-BN, RPBE gains about 0.8 eV for each Å by which the sheet's bonds lengthen in all, which can be most of a low barrier, and rev-vdW-DF2 a third of that. "], "members": [{"member": "graphene", "note": "From above the atom relaxes as far as it does from below, so no barrier was found on the way in. What holds it back is the depth of its minimum. In r²SCAN+rVV10 the opening holds the atom 6.5 eV more tightly than the perfect sheet's face does, so getting away costs more than passing.", "r²SCAN+rVV10": 0.0}, {"member": "monolayer h-BN", "note": "From above the atom relaxes as far as it does from below, so no barrier was found on the way in. What holds it back is the depth of its minimum. In r²SCAN+rVV10 the opening holds the atom 5.1 eV more tightly than the perfect sheet's face does, so getting away costs more than passing.", "r²SCAN+rVV10": 0.0}]}, {"quantity": "the atom's binding energy in the deepest minimum that was found at the opening with the sheet's atoms in their places, from the free atom (positive where it binds), in eV", "methods_and_checks": ["Plane-wave PAW DFT in VASP 6.6.1, on a neutral, free-standing sheet. r²SCAN+rVV10 (in TaS₂ and NbS₂, rev-vdW-DF2) relaxed the minima and paths, which the learned potential PET-MAD-S 1.6 proposed, and the other functionals are single points at its structures. Energies are static, with no zero-point terms. This kind missed its only measured barrier: r²SCAN+rVV10 gives 4.2 eV for H through flat graphene, four times the 1.0 eV that one lab infers for it (Sun et al., arXiv:1912.09220), perhaps of another process. H's binding to graphene is within 3% of a value inferred from its lifetime on graphite, and Si's bond in graphene's vacancy within 4% of its imaged length. Six of seven observed sites or moments are right. The exception is H on h-BN, which is seen on B in a thin film, and here rests unbonded. Nothing is checked for the chalcogenides, or for a barrier at a defect. The search can miss a lower path or minimum. Two random cases that were searched again, harder and from another seed, gave the same within 1 meV, which is too few to say how often. The cell's size is still untested for atoms. The other functionals are at the main one's lattice constant, so part of their spread is strain. In graphene and h-BN, RPBE gains about 0.8 eV for each Å by which the sheet's bonds lengthen in all, which can be most of a low barrier, and rev-vdW-DF2 a third of that. "], "members": [{"member": "graphene", "r²SCAN+rVV10": 6.72, "HSE06+D3(BJ)": 6.92, "rev-vdW-DF2": 7.09, "RPBE+D3(0)": 6.7}, {"member": "monolayer h-BN", "r²SCAN+rVV10": 5.53, "HSE06+D3(BJ)": 5.58, "rev-vdW-DF2": 5.67, "RPBE+D3(0)": 5.34}], "agreement": {"margin": 0.1, "all methods": {"on_each_member's_sign": {"agree": 2, "disagree": 0}, "on_each_pair's_order": {"agree": 1, "disagree": 0}}, "HSE06+D3(BJ) against r²SCAN+rVV10": {"on_each_member's_sign": {"agree": 2, "disagree": 0}, "on_each_pair's_order": {"agree": 1, "disagree": 0}, "mean_difference": 0.125, "mean_absolute_difference_as_percent_of_the_mean_size": 2.0, "mean_absolute_difference_in_changes_between_members_as_percent_of_their_mean_size": 12.6}, "rev-vdW-DF2 against r²SCAN+rVV10": {"on_each_member's_sign": {"agree": 2, "disagree": 0}, "on_each_pair's_order": {"agree": 1, "disagree": 0}, "mean_difference": 0.255, "mean_absolute_difference_as_percent_of_the_mean_size": 4.2, "mean_absolute_difference_in_changes_between_members_as_percent_of_their_mean_size": 19.3}, "RPBE+D3(0) against r²SCAN+rVV10": {"on_each_member's_sign": {"agree": 2, "disagree": 0}, "on_each_pair's_order": {"agree": 1, "disagree": 0}, "mean_difference": -0.105, "mean_absolute_difference_as_percent_of_the_mean_size": 1.7, "mean_absolute_difference_in_changes_between_members_as_percent_of_their_mean_size": 14.3}}}]}